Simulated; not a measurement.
{"title": "On bare α-Al₂O₃(0001), ZrCl₄ converts the oxide: one Al atom leaves with Cl ligands, and the rest of the reagent stays", "sort": "conversion", "process": "A model of a step in thermal atomic layer etching. Materials and reagents are varied systematically, so this pair needn't be a known or workable etch.", "surface": "bare α-Al₂O₃(0001). The reacting atom is one of the top Al atoms, chosen for its low coordination. It starts with 3 O as neighbours.", "notation": "Each energy is that of its equation's right side less the left, so it's negative where energy is released. What isn't in square brackets is a gas.", "series": [{"series": "On oxides, ZrCl₄ converts the oxide: a metal atom leaves with Cl ligands, and the rest of the reagent stays", "what_changes": "the surface", "here": "bare α-Al₂O₃(0001)"}, {"series": "On bare α-Al₂O₃(0001), a reagent converts the oxide: one Al atom leaves with Cl ligands, and the rest of the reagent stays", "what_changes": "the reagent", "here": "ZrCl₄"}, {"series": "On bare α-Al₂O₃(0001), MCl₄ converts the oxide: one Al atom leaves with Cl ligands, and the rest of the reagent stays", "what_changes": "the central atom M", "here": "Zr"}], "method": {"slab": "The slab was cut from the bulk crystal, with 4 Al–O₃–Al layers, of which the lowest is held. Its back is bare and relaxed. For this record DFT relaxed all but the 35 held atoms of the slab's 140 (Al₅₆O₈₄), in a periodic cell of 12.58 by 12.58 Å at 120° (1.37 nm²) that is 27.5 Å high.", "dft": "Plane-wave PAW DFT in our DFT code, with a cutoff of 570 eV (around which the plane waves fade out), the Γ point alone, Gaussian smearing of 0.02 eV and a dipole correction. Each gas is one molecule in a box, at the same cutoff. Structures were converged on r²SCAN+rVV10's own forces, to 0.03 eV/Å unless a doubt says otherwise, by our optimiser, in which a learned potential only chooses the next point. Each energy is then a single point with a search for lower electronic states, magnetic ones included. The values in HSE06-D3(BJ), rev-vdW-DF2, RPBE and ωB97M-V are such single points on r²SCAN+rVV10's structures, and not those methods' own minima or saddles. RPBE has no dispersion term, so can put a state that dispersion binds, as it does a large adsorbed molecule, far too high.", "search": "Each changed surface was searched with the potential PET-MAD-S 1.6, learned from r²SCAN without spin, with D3(BJ) added, in 432 relaxations from random starts, short hot dynamics, ligands placed anew and hops of anions. Only forms in which every ligand is whole and bonded to some metal atom or the new centre, and no other metal atom has moved by over 1.6 Å, were counted. Those counts include a deeper search, from new starts and with more moves of anions, for the surface with 1 Zr in place of its Al atom, and 1 Cl adsorbed. Molecules' shapes and spins were searched with the learned potential OrbMol-v2. DFT relaxed the lowest one or few of each, and its own lowest is given. A lower form may exist."}, "known_errors": ["This sort of step hasn't been checked against measurements on surfaces.", "A search with twice the effort and another seed led DFT to a form of one of the changed surfaces over 0.1 eV lower in 11 of 46 repeated cases (by up to 1.33 eV). Those repeats were made without any deeper search. On halides, slabs with 1.5 to 2.1 times the atoms changed 12 cases' energies by 0.076 eV on average (2.1% of their mean size), and by at most 0.22. VASP, on the same structures and where it found the same total moments, changed 26 cases' energies by 0.035 eV on average (1.3% of their mean size), and by at most 0.18. A finer k-mesh changed 24 cases' energies by 0.007 eV on average (0.2% of their mean size), and by at most 0.08.", "With two or more ligands on the atom, one search alone can miss a far lower form. ", "Molecules and crystals passed our check of the changes between like cases, against measured or tabulated enthalpies, which include the vibrations that these energies lack. r²SCAN+rVV10's mean errors, with their shares of the enthalpies' mean size, were 0.17 eV (5%) for 19 sublimations of halides, 0.10 eV (9%) for 13 gaseous dimers and adducts, 0.31 eV (33%) for 9 gas reactions that each exchange two to four F for Cl (half of it from InF₃ alone) and 0.33 eV (35%) for 4 reactions that form gaseous acetylacetonates. In the first two groups its values mostly lie above the enthalpies. On r²SCAN+rVV10's structures the four shares were 4, 8, 50 and 52% in HSE06-D3(BJ); 11, 10, 39 and 46% in rev-vdW-DF2; 43, 42, 41 and 53% in RPBE; 4, 5, 35 and 24% in ωB97M-V.", "Energies are electronic ones, extrapolated to no smearing, with no zero-point, thermal or entropy terms and no spin–orbit coupling. They hold for this slab and coverage, and the slab's size wasn't varied for this case.", "These are differences between minima. No barrier was calculated, nor any decomposition of the ligands, and each gas is the one written molecule, though some would condense or form larger ones.", "A conversion counts from the free reagent and the bare surface, so it includes the binding of all that stays. The merely adsorbed reagent may lie far lower, so a negative value doesn't show that the oxide is etched."], "values": [{"quantity": "energy of the conversion", "definition": "[the starting surface] + ZrCl₄ → [the surface with 1 Zr in place of its Al atom, and 1 Cl adsorbed] + AlCl₃", "eV": {"r²SCAN+rVV10": -0.35, "HSE06-D3(BJ)": -0.54, "rev-vdW-DF2": -0.36, "RPBE": -0.32, "ωB97M-V": -0.47}, "agreement": "The 4 methods with dispersion agree on the sign, and span 0.19 eV, or 54% of r²SCAN+rVV10's value. RPBE, without dispersion, has the same sign as r²SCAN+rVV10."}], "states": {"about": "All of these are r²SCAN+rVV10's, unless a key names another method. An atom's number is its place in the cell, and a bonded neighbour is any atom within about 1.3 times the sum of the covalent radii. A slab's gap and edges are those of the whole thin slab at its k-points, surface states and underside included, so they aren't the material's own. Where a molecule has no bound empty level, its LUMO is a state of its box. The dipole is the whole cell's, and is positive where its positive end is on top. Numbers differ from state to state. Positions are those of the reacting atom, its ligands and their bonded neighbours, or of the atoms around a vacancy, with the vacuum along +z.", "each": [{"state": "the starting surface", "formula": "Al₅₆O₈₄", "bonded_neighbours_Å": {"Al139": "O130 1.69, O126 1.69, O118 1.69"}, "bonds_that_tie_it_to_the_surface_Å": {"Al139": [1.69, 1.69, 1.69]}, "bader_charges_e": {"Al139": 2.55}, "gap_eV": {"r²SCAN+rVV10": 5.37, "HSE06-D3(BJ)": 6.18}, "band_edges_from_the_vacuum_eV": {"r²SCAN+rVV10": {"highest_filled": -6.65, "lowest_empty": -1.28}, "HSE06-D3(BJ)": {"highest_filled": -7.37, "lowest_empty": -1.19}}, "dipole_e_Å": 0.01, "positions_Å": "O118 10.56 3.56 12.62; O126 8.71 5.81 12.62; O130 7.69 3.08 12.62; Al139 8.98 4.15 12.76"}, {"state": "ZrCl₄", "formula": "ZrCl₄", "bonded_neighbours_Å": {"Zr1": "Cl5 2.32, Cl2 2.32, Cl4 2.32, Cl3 2.32"}, "bader_charges_e": {"Zr1": 2.35, "Cl5": -0.59}}, {"state": "the surface with 1 Zr in place of its Al atom, and 1 Cl adsorbed", "formula": "Al₅₅ZrO₈₄Cl", "bonded_neighbours_Å": {"Zr140": "O118 1.93, O130 1.93, O126 1.93, Cl141 2.41"}, "bonds_that_tie_it_to_the_surface_Å": {"Zr140": [1.93, 1.93, 1.93]}, "ligands'_bonds_to_metal_atoms_Å": ["Cl: Cl141–Zr140 2.41"], "bader_charges_e": {"Zr140": 2.57, "Cl141": -0.72}, "gap_eV": {"r²SCAN+rVV10": 5.39, "HSE06-D3(BJ)": 6.22}, "band_edges_from_the_vacuum_eV": {"r²SCAN+rVV10": {"highest_filled": -7.22, "lowest_empty": -1.82}, "HSE06-D3(BJ)": {"highest_filled": -7.93, "lowest_empty": -1.71}}, "dipole_e_Å": -0.41, "positions_Å": "O118 10.57 3.56 12.63; O126 8.70 5.82 12.63; O130 7.67 3.07 12.63; Zr140 8.98 4.15 13.55; Cl141 8.98 4.15 15.96"}, {"state": "AlCl₃", "formula": "AlCl₃", "bonded_neighbours_Å": {"Al1": "Cl3 2.07, Cl2 2.07, Cl4 2.07"}, "bader_charges_e": {"Al1": 2.44, "Cl2": -0.81, "Cl3": -0.81, "Cl4": -0.81}, "homo_lumo_gap_eV": {"r²SCAN+rVV10": 6.52, "HSE06-D3(BJ)": 7.15}, "positions_Å": "Al1 7.82 7.93 7.70; Cl2 9.74 7.46 7.12; Cl3 6.27 7.79 6.35; Cl4 7.44 8.53 9.64"}]}, "run_times": ["r²SCAN+rVV10 relaxation in our DFT code, with the learned potential PET-MAD choosing the steps, 2 runs (140 to 141 atoms): 36 to 67 s each on 16 vCPUs (AMD EPYC).", "r²SCAN+rVV10 single point in our DFT code, with a search for lower electronic states, 2 runs (140 to 141 atoms): 47 to 117 s each on 16 vCPUs (AMD EPYC, Intel Xeon).", "search for low forms with the learned potential PET-MAD and D3(BJ), 4 runs (141 to 142 atoms): 1,704 to 5,005 s each on 16 vCPUs (AMD EPYC, Intel Xeon).", "search for low forms with the learned potential PET-MAD and D3(BJ) (140 atoms): 2,277 s on 32 vCPUs (Intel Xeon).", "rev-vdW-DF2 single point in our DFT code, with a search for lower electronic states, 2 runs (140 to 141 atoms): 32 to 105 s each on 16 vCPUs (AMD EPYC, Intel Xeon).", "RPBE single point in our DFT code, with a search for lower electronic states, 2 runs (140 to 141 atoms): 20 to 49 s each on 16 vCPUs (AMD EPYC, Intel Xeon).", "HSE06-D3(BJ) single point in our DFT code, with a search for lower electronic states (140 atoms): 16 s on one H200.", "ωB97M-V single point in our DFT code, with a search for lower electronic states (140 atoms): 20 s on one H200.", "search for a molecule's low forms with the learned potential OrbMol-v2, 2 runs (4 to 5 atoms): 10 to 11 s each on 8 vCPUs (AMD EPYC, Intel Xeon).", "r²SCAN+rVV10 relaxation of a molecule in our DFT code, with the learned potential OrbMol-v2 choosing the steps, 2 runs (4 to 5 atoms): 15 to 17 s each on 16 vCPUs (AMD EPYC).", "r²SCAN+rVV10 single point of a molecule in our DFT code, with a search for lower electronic states, 2 runs (4 to 5 atoms): 30 to 36 s each on 8 vCPUs (AMD EPYC).", "rev-vdW-DF2 single point of a molecule in our DFT code, with a search for lower electronic states, 2 runs (4 to 5 atoms): 20 to 22 s each on 8 vCPUs (AMD EPYC).", "RPBE single point of a molecule in our DFT code, with a search for lower electronic states, 2 runs (4 to 5 atoms): 10 s each on 8 vCPUs (AMD EPYC).", "HSE06-D3(BJ) single point of a molecule in our DFT code, with a search for lower electronic states (5 atoms): 12 s on one H200.", "ωB97M-V single point of a molecule in our DFT code, with a search for lower electronic states (5 atoms): 21 s on one H100.", "HSE06-D3(BJ) single point in our DFT code, with a search for lower electronic states (141 atoms): 261 s on 16 vCPUs (Intel Xeon).", "ωB97M-V single point in our DFT code, with a search for lower electronic states (141 atoms): 637 s on 16 vCPUs (Intel Xeon).", "HSE06-D3(BJ) single point of a molecule in our DFT code, with a search for lower electronic states (4 atoms): 23 s on 8 vCPUs (AMD EPYC).", "ωB97M-V single point of a molecule in our DFT code, with a search for lower electronic states (4 atoms): 54 s on 8 vCPUs (AMD EPYC)."]}